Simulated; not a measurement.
{"formula": "BiAuO2", "space_group": "C2/m", "property": "band gap", "method": {"name": "HSE06, without phonons or spin–orbit coupling, but for the values that name the coupling", "program": "dft", "known_error": "In our tests on 56 compounds of Tl, Pb or Bi, HSE06 without spin–orbit coupling missed the measured gap by 0.5 eV on average, and was usually too wide."}, "notes": ["The change that spin–orbit coupling makes to the gap is from HSE06 made self-consistent with it.", "In our tests on 16 gaps under 4 eV, HSE06 with the coupling was 0.2 eV narrower than measured on average, and it can be 1 eV narrower in an ionic crystal.", "Coordinates of k are in the reciprocal axes of the conventional cell."], "caution": "The crystal's structure or ground state is in some doubt; see the notes after the results.", "structure": {"cell": {"a": 12.12, "b": 3.594, "c": 6.756, "beta": 99.3}, "sites": [["Bi", "4i", 0.2387, 0, 0.7373], ["Au", "2a", 0, 0, 0], ["Au", "2d", 0, 0.5, 0.5], ["O", "4i", 0.1636, 0, 0.1239], ["O", "4i", 0.3344, 0, 0.4928]], "relaxed_in": "r²SCAN", "starting_structure": "a calculated one from the Alexandria database"}, "values": {"band_gap_eV": 1.96, "gap_type": "indirect", "valence_top_at": "zone-boundary point k = (0.5, 0.5, −0.5)", "conduction_bottom_at": "Γ", "least_direct_gap_eV": 2.61, "least_direct_gap_at": "Γ", "band_gap_with_spin_orbit_eV": 1.59, "least_direct_gap_with_spin_orbit_eV": 2.2}, "ground_state": {"method": "r²SCAN", "program": "dft", "energy_above_hull_meV_per_atom": 89, "band_gap_eV": 1.38, "band_gap_with_spin_orbit_eV": 1.01, "magnetic_order": "none"}, "notes_on_the_results": {"notes": ["The remaining notes are on the crystal's structure and ground state.", "Another structure of this formula, one from the Materials Project in space group P2_1/m, lies 40 meV per atom below the crystal."]}, "run_times": {"this_property": ["HSE06 single point with band energies, 2 runs (8 atoms): 12 s (30 k-points, bands at 1 k-point) and 30 s (108 k-points, bands at 6 k-points) on 16 vCPUs (Intel Xeon).", "HSE06+SOC single point with band energies (8 atoms, 30 k-points, bands at 1 k-point): 80 s on 16 vCPUs (Intel Xeon).", "Together these used 33 vCPU-minutes."]}}